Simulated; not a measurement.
{"formula": "Li4PN3", "space_group": "Cc", "property": "relaxed structure and formation energy", "method": {"name": "r²SCAN", "program": "dft", "known_error": "On compounds other than oxides and halides in our tests, it missed measured formation enthalpies by 0.06 eV per atom and volumes by 1.6% on average. Its competing phases and elements may have used any of our builds. Put on one zero, their energies agreed within 0.13 meV per atom in nine of ten, but about one magnetic run in fifty ended in another state."}, "notes": ["A learned potential took the relaxation's first steps, and DFT finished it. No distortion of lower symmetry was looked for, except any that an order of spins or orbitals brings, so the crystal may be unstable against one.", "The hull is built from a list of measured and predicted phases of these elements, in the same method. Most of those were relaxed by a learned potential and then loosely by DFT, which in a few left the potential's cell as it was.", "A label such as Li1 counts that element's sites, in the structure's order.", "The formation energy is relative to bcc Li, black P (measured enthalpies usually start from red P or else from white P, which lies higher) and N₂ molecules.", "Our list of phases has no other structure of this formula, so none was compared.", "The gap in r²SCAN is typically 20 to 30% too narrow, by our tests."], "values": {"formation_energy_eV_per_atom": -0.831, "energy_above_hull_meV_per_atom": 46, "cohesive_energy_eV_per_atom": 3.84, "band_gap_eV": 2.62, "gap_is_direct": false, "least_direct_gap_eV": 3.17, "density_g_per_cm3": 2.07, "volume_Å3_per_atom": 10.1, "magnetic_order": "none", "dimensions_of_bonding": 3, "is_polar": true, "nearest_neighbours_Å": {"P–N": 1.58, "Li–N": 1.95}, "neighbours": {"Li1": "4 N at 2.01 to 2.30 Å, 2 Li at 2.50 and 2.51 Å and 1 P at 2.53 Å [1 more P at 2.84 Å]", "Li2": "3 N (1 at 1.95, 1 at 2.00 and 1 at 2.02 Å) [LiN₃ trigonal plane]", "Li3": "4 N (3 at 1.99 to 2.04 and 1 at 2.52 Å), 2 Li at 2.55 and 2.57 Å and 2 P at 2.58 and 2.67 Å [1 more P at 2.84 Å]", "Li4": "4 N (1 at 2.09, 1 at 2.14 and 2 at 2.16 Å) [LiN₄, with angles of 98 to 126°]", "P": "3 N at 1.58 Å and 3 Li (1 at 2.53, 1 at 2.58 and 1 at 2.67 Å)", "N1": "1 P at 1.58 Å and 5 Li (4 at 2.01 to 2.18 and 1 at 2.52 Å)", "N2 and N3": "1 P at 1.58 Å and 5 Li at 1.95 to 2.30 Å"}, "lowest_mixture_of_other_formulas": [{"formula": "Li7PN4", "space_group": "P-43n", "share_of_atoms": 0.75, "formation_energy_eV_per_atom": -0.847, "structure_is_from": "the Materials Project"}, {"formula": "LiPN2", "space_group": "I-42d", "share_of_atoms": 0.25, "formation_energy_eV_per_atom": -0.965, "structure_is_from": "the Materials Project"}], "energy_above_that_mixture_meV_per_atom": 46}, "structure": {"cell": {"a": 9.819, "b": 5.009, "c": 7.061, "beta": 111.47}, "sites": [["Li", "4a", 0, 0.1501, 0], ["Li", "4a", 0.075, 0.3484, 0.6811], ["Li", "4a", 0.2772, 0.3147, 0.0326], ["Li", "4a", 0.4092, 0.2463, 0.7819], ["P", "4a", 0.244, 0.1572, 0.3741], ["N", "4a", 0.091, 0.0138, 0.3145], ["N", "4a", 0.262, 0.4469, 0.297], ["N", "4a", 0.3884, 0.0113, 0.516]], "relaxed_in": "r²SCAN", "before_relaxation": {"source": "a calculated one from the Alexandria database", "space_group": "Cc", "cell": {"a": 9.891, "b": 5.07, "c": 7.143, "beta": 111.36}, "sites": [["Li", "4a", 0, 0.1487, 0], ["Li", "4a", 0.0748, 0.3501, 0.6822], ["Li", "4a", 0.2775, 0.3164, 0.0346], ["Li", "4a", 0.4081, 0.246, 0.7814], ["P", "4a", 0.2437, 0.1561, 0.3739], ["N", "4a", 0.0906, 0.0133, 0.3121], ["N", "4a", 0.2622, 0.4455, 0.2992], ["N", "4a", 0.3877, 0.0109, 0.5158]]}}, "notes_on_the_results": {"notes": ["Through their 4 N, Li1 and Li3 each share edges with 2 Li and 1 P, and corners with 12 Li (Li–N–Li 74 to 179°) and 2 P. Through its 3 N, Li2 shares an edge with 1 Li, and corners with 10 Li (Li–N–Li 83 to 159°) and 3 P. Through its 4 N, Li4 shares edges with 3 Li, and corners with 10 Li (Li–N–Li 83 to 169°) and 4 P. Through its 3 N, P shares edges with 2 Li, and corners with 11 Li.", "The relaxed crystal is itself among the listed phases, one from Alexandria.", "No moments survive from a start with parallel spins.", "The band gap is indirect, from the zone-boundary point k = (0.5, 0.5, 0) to Γ. The least direct gap lies at Γ. Here k is in the reciprocal axes of the conventional cell."]}, "run_times": {"relaxation_and_ground_state": ["The learned potential PET-MAD, first guess at the structure, which DFT may not use (16 atoms): 17 s on 4 vCPUs (AMD EPYC).", "r²SCAN single point, 2 runs (16 atoms): 9 s (60 k-points, spin-polarised) and 15 s (240 k-points) on 4 vCPUs (Intel Xeon 6975P-C).", "r²SCAN relaxation (16 atoms, 60 k-points, 7 steps): 13 s on 4 vCPUs (Intel Xeon 6975P-C).", "r²SCAN single point with band energies (16 atoms, 60 k-points, bands at 113 k-points): 8 s on 16 vCPUs (AMD EPYC).", "r²SCAN single point with band energies (16 atoms, 60 k-points, bands at 13 k-points): 6 s on 4 vCPUs (AMD EPYC).", "Together these used 6.1 vCPU-minutes."]}}